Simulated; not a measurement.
{"formula": "Si2ON2", "space_group": "Cmc2_1", "property": "point defect", "of": {"defect": "interstitial W"}, "method": {"name": "HSE06 supercell at one k-point, with the atoms relaxed from where r²SCAN left them after a search in PBEsol, and corrected for its size", "program": "VASP 6.6.1, with our DFT code for the band gap and the permittivities, and pydefect 0.10.1 for the correction", "known_error": "Twelve levels of V to Ni in five semiconductors, none an oxide or halide, lay 0.2 eV too near the valence band on average and up to 0.75; those tests had no relaxation in the hybrid and no 4d or 5d guest. This method failed a later check on impurities of many sorts, though it would have passed without the cases in Ge. It missed 11 of 52 measured levels, and we allowed at most a fifth. With each missed one put at a band edge, it was off by 17% of the gap on average, and a guess of mid-gap by 24%. That leaves out 54 more, which it hadn't settled or hadn't been run for. Of the 33 in hosts other than Ge it missed 2, and was off by 9%, against that guess's 24%."}, "notes": ["Charges from +6 to −4 were calculated, in a supercell of 80 atoms whose images lie 10.5 Å apart. There, at one mean-value k-point, away from Γ, VASP relaxed 60 defect structures with PBEsol, and then, with r²SCAN, the best at each charge that the defect held. A relaxation stops, often at its first step in the second functional, once it is predicted to gain under 4 meV more in the first or 8 meV in the second, and that gain is counted. One that runs out of steps may have up to 50 meV left. The size correction (after Kumagai and Oba) uses a static permittivity of 5.3 to 6.4 by axis.", "Each charge's spin was chosen at a k-point that splits degenerate levels, and in PBEsol unless another came close there, so a higher one may be the true one. Only its likeliest places were calculated, so a lower one may have been missed. Only the nearest neighbours are listed, so longer bonds may be left out.", "Spin–orbit coupling is left out, though it is strong in the 5d shell of W, so any level or spin that involves that shell is less sure.", "The remaining notes are on the crystal's structure and ground state.", "The gap in r²SCAN is typically 20 to 30% too narrow, by our tests."], "caution": "Some of these results are doubtful; see the notes after them.", "values": {"stable_charges": null, "transition_levels": null}, "structure": {"cell": {"a": 8.885, "b": 5.501, "c": 4.856}, "sites": [["Si", "8b", 0.1768, 0.1506, 0], ["O", "4a", 0, 0.2108, 0.0513], ["N", "8b", 0.2183, 0.1241, 0.6552]], "relaxed_in": "r²SCAN", "starting_structure": "a measured one from the Crystallography Open Database"}, "ground_state": {"method": "r²SCAN", "program": "our DFT code", "energy_above_hull_meV_per_atom": 0, "magnetic_order": "none"}, "notes_on_the_results": {"notes": ["The defect's levels aren't settled, since at a charge of +6 a run didn't finish or didn't settle. The study goes on without counting those runs of the defect, so none of the numbers below is settled. That leaves no calculated state at a charge of +6, though one there may be stable. It may lie far lower, so any formation energy below may be far too high, and any charge beyond those that were calculated is a guess.", "VASP then relaxed the perfect cell and ten of the defect's structures in HSE06, on the same lattice. The perfect cell's atoms moved by up to 0.03 Å, which gained 0.02 eV, and the defect's structures were given the same moves beforehand. The valence-band top is the perfect cell's highest level, moved by r²SCAN's step from its k-point to the true top. The gap of 6.59 eV is HSE06's by our DFT code on r²SCAN's structure, less the 0.02 eV by which relaxing narrowed it at the cell's k-point.", "As the Fermi level rises through the gap, the defect's charge goes from +3 to +2, then +1, then −1, then −2, then −3, then −4. (+3/+2) lies 1.21 eV above the valence-band top and 5.38 eV below the conduction-band bottom. (+2/+1) lies 3.28 eV above the valence-band top and 3.31 eV below the conduction-band bottom. (+1/−1) lies 3.60 eV above the valence-band top and 2.99 eV below the conduction-band bottom. It takes more than one electron at once (negative U), and there the charge 0 lies 0.19 eV higher. (−1/−2) lies 5.31 eV above the valence-band top and 1.28 eV below the conduction-band bottom. (−2/−3) lies 5.53 eV above the valence-band top and 1.05 eV below the conduction-band bottom. (−3/−4) lies 6.54 eV above the valence-band top and 0.04 eV below the conduction-band bottom.", "Counting from the valence-band top, the study from r²SCAN's energies, in HSE06's gap of 6.61 eV on r²SCAN's structure, has (+3/+2) at 1.34 eV; (+2/+1) at 3.26 eV; (+1/0) at 3.82 eV; (0/−2) at 4.30 eV; (−2/−3) at 5.59 eV; (−3/−4) at 6.59 eV.", "At a charge of +3, with one unpaired electron and 93% of the atoms' spin on one W, it has 2 O at 2.06 to 2.09 Å and 4 N at 2.31 to 2.44 Å. At a charge of +2, with two unpaired electrons and 93% of the atoms' spin on one W, it has 2 O at 2.17 to 2.21 Å and 4 N at 2.34 to 2.48 Å. At a charge of +1, with one unpaired electron and 90% of the atoms' spin on one W, it has 2 O at 2.22 Å, 3 N at 2.29 to 2.47 Å and 1 Si at 2.56 Å. At a charge of −1, with one unpaired electron and 91% of the atoms' spin on one W, it has 3 N at 2.17 to 2.52 Å, 2 Si at 2.31 to 2.36 Å and 1 O at 2.54 Å, and one O atom has moved 1.2 Å away from it. At a charge of −2, it has 2 N at 2.17 Å and 2 Si at 2.33 Å, and one O atom has moved 1.1 Å away from it.", "The defect's own relaxation in HSE06 gained 0.06 eV at +5, 0.03 eV at +4, 0.02 eV at +3, 0.02 eV at +2, 0.02 eV at +1, 0.03 eV at 0, 1.11 eV at −1, 0.03 eV at −2, 0.03 eV at −3 and 0.03 eV at −4.", "At a charge of +2 the defect can capture an electron from the conduction-band bottom, which frees 3.31 eV. Its luminescence isn't settled, since its levels aren't, so these numbers are only for information. The atoms then move, by 4.4 amu^½ Å in mass-weighted distance, and give 0.84 eV to phonons, so the emission peaks at 2.47 eV. Of that relaxation, 0.26 eV is the correction for the cell's size, mostly for the ions' polarisation beyond it. The motion and its forces are only those within the cell. By the forces that set off that motion, the phonons' mean energy is 68 meV, and so the Huang–Rhys factor is 12. That makes the band 0.56 eV wide at half its height in the cold, and 0.60 eV at 300 K. The two states' parabolas cross 1.8 eV up, which is the classical barrier to capture without light. Any error in HSE06's gap passes into these energies.", "Where W has a partly filled d or f shell, its levels are less sure, since its starting structures and spins come from semilocal functionals, and a hybrid too can misplace such a shell. That near the conduction-band bottom, and at so high a charge, (−3/−4) may not lie in the gap at all, given the error of the correction for the cell's size.", "No functional gave this defect settled charges or levels, so there are none to compare. The defect wasn't calculated in DD-RSH-CAM."]}, "run_times": {"this_property": ["Our DFT code, r²SCAN single point (10 atoms, 72 k-points): 4 s on 4 vCPUs (AMD EPYC).", "Our DFT code, HSE06 single point with band energies (10 atoms, 60 k-points, bands at 2 k-points): 28 s on 16 vCPUs (AMD EPYC).", "Our DFT code, r²SCAN single point with band energies (10 atoms, 180 k-points, bands at 4 k-points): 5 s on 4 vCPUs (AMD EPYC).", "Our DFT code, r²SCAN DFPT Γ-point phonons, permittivity and Born charges with their ground state (10 atoms, 72 k-points, further k-points of its own for the field's response): 14 s on 16 vCPUs (AMD EPYC).", "pydefect, finite-size charge corrections, 74 runs: 1 to 3 s each on 4 vCPUs (AMD EPYC), summing to 2.9 min.", "Its runs, timed or not, include those on the perfect crystal, and the semilocal search for the defect's structures."]}}